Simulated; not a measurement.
{"series": "XPS shifts: perfect cells of amorphous InGaZnO₄", "what_changes": "the rate at which its melt was cooled, of whose effect the cells' later ageing undoes a part", "about": "These values are gathered from the members' own records, and the series may have further members that aren't given here. A pair of members is compared in the methods that have both. The methods disagree on it if two put it in opposite orders, each by more than any stated margin, and it's otherwise too close to tell if one is within that margin. Signs are counted likewise. A percentage is null where the mean size is within the margin. Agreement between methods doesn't show that they're right.", "quantities": [{"quantity": "the standard deviation over a film of the Ga 2p shift of an atom drawn at random, with the hole, in eV", "methods_and_checks": ["Plane-wave PAW DFT in VASP 6.6.1, with the potentials In_d, Ga_d_GW, Zn, O and H, at 450 eV, in a periodic amorphous cell of about 72 metal atoms, made self-consistent at the one k-point (¼, ¼, ¼). Each run begins with a rough one in PBEsol, which in a charged cell gives a BRMIX warning, as it starts from neutral atoms. Every run is a single point at a structure that r²SCAN relaxed in our DFT code, in a cell that a learned potential had quenched. r²SCAN and LAK are meta-GGAs, and HSE06 is a screened hybrid. A shift is a core electron's binding energy, as XPS sees it, less its element's mean in the perfect cell. An initial-state shift has no hole, and is that of the depth of r²SCAN's 1s level, for the metals too. A shift with the hole comes from the cost in total energy of taking an electron from one atom's O 1s, In 3d, Ga 2p or Zn 2p shell and out of the cell, while the valence electrons relax, without spin, and the atoms and the other core electrons are held. That cost less the 1s level's depth is set against its mean over eight O, or two atoms of that metal, drawn at random from the perfect cell, and the difference is added to the initial-state shift. So a cell's drawn atoms of one element have the same mean shift in every method, and the methods' agreement on the metals is partly by construction. The crystals were relaxed in r²SCAN in VASP, and then run likewise. In, Ga and Zn count as bonded to O within 2.65, 2.35 and 2.5 Å, and to H within 2.45, 2.2 and 2.25, and H to O within 1.3. An initial-state shift can have the wrong sign beside a defect: in our first 450 or so defects, r²SCAN's hole added 0.4 to 1.0 eV at a hydroxyl, and took 0.3 to 1.0 eV from a metal with trapped electrons, 0.2 ± 0.1 from a hydride's metal and 0.1 ± 0.2 from an O beside a vacancy. Beside a charged defect that was alone, with no free carriers, the shifts would be roughly 0.2 eV higher for each positive charge and lower for each negative one, which can be 100% of them, and that isn't added. The few drawn atoms leave the zero of the shifts with a hole unsure by about 0.04 eV, or 8% of a shift of 0.5 eV. In five defects' cells, a cutoff of 600 eV or four k-points moved r²SCAN's shifts by at most 0.01 eV, or 2% of their mean size. Between gases, such shifts were within about 5% of those of PySCF with all electrons, though each metal had only two or three gases. No larger cell was tried, and no second code has repeated a film. Against hydroxyls' measured O 1s shifts in eight crystalline hydroxides and oxyhydroxides, r²SCAN's were 14% (0.16 eV) off on average, mostly too small, which passes our bar of 25%. LAK's and HSE06's were 12% off. In amorphous InGaZnO₄, ZnGa₂O₄ and ZnAl₂O₄, seven separations of O 1s from a metal's line, less the same in that metal's own oxide, were 92% (0.23 eV) off in r²SCAN, which misses that bar, though the sources themselves scatter by 0.1 to 0.3 eV. The shifts of metal–metal bonds in GaSe and InSe had the right sign and were 33% too small, but are too few for a test. No shift at a vacancy or a hydride was checked. The methods share their atoms, so they can agree on a difference that is only the sample's scatter."], "members": [{"member": "cooled at 3 K/ps", "note": "Over 16 values, with a standard error of about 0.04.", "r²SCAN": 0.25, "LAK": 0.25, "HSE06": 0.26}, {"member": "cooled at 10 K/ps", "note": "Over 16 values, with a standard error of about 0.05.", "r²SCAN": 0.25, "LAK": 0.26, "HSE06": 0.26}, {"member": "cooled at 270 K/ps", "note": "Over 16 values, with a standard error of about 0.04.", "r²SCAN": 0.24, "LAK": 0.24, "HSE06": 0.25}], "agreement": {"margin": 0.06, "all methods": {"on_each_member's_sign": {"agree": 3, "disagree": 0}, "on_each_pair's_order": {"agree": 0, "disagree": 0, "too_close_to_tell": 3}}, "LAK against r²SCAN": {"on_each_member's_sign": {"agree": 3, "disagree": 0}, "on_each_pair's_order": {"agree": 0, "disagree": 0, "too_close_to_tell": 3}, "mean_difference": 0.00333, "mean_absolute_difference_as_percent_of_the_mean_size": 1.4, "mean_absolute_difference_in_changes_between_members_as_percent_of_their_mean_size": null}, "HSE06 against r²SCAN": {"on_each_member's_sign": {"agree": 3, "disagree": 0}, "on_each_pair's_order": {"agree": 0, "disagree": 0, "too_close_to_tell": 3}, "mean_difference": 0.01, "mean_absolute_difference_as_percent_of_the_mean_size": 4.1, "mean_absolute_difference_in_changes_between_members_as_percent_of_their_mean_size": null}}}, {"quantity": "the standard deviation over a film of the In 3d shift of an atom drawn at random, with the hole, in eV", "methods_and_checks": ["Plane-wave PAW DFT in VASP 6.6.1, with the potentials In_d, Ga_d_GW, Zn, O and H, at 450 eV, in a periodic amorphous cell of about 72 metal atoms, made self-consistent at the one k-point (¼, ¼, ¼). Each run begins with a rough one in PBEsol, which in a charged cell gives a BRMIX warning, as it starts from neutral atoms. Every run is a single point at a structure that r²SCAN relaxed in our DFT code, in a cell that a learned potential had quenched. r²SCAN and LAK are meta-GGAs, and HSE06 is a screened hybrid. A shift is a core electron's binding energy, as XPS sees it, less its element's mean in the perfect cell. An initial-state shift has no hole, and is that of the depth of r²SCAN's 1s level, for the metals too. A shift with the hole comes from the cost in total energy of taking an electron from one atom's O 1s, In 3d, Ga 2p or Zn 2p shell and out of the cell, while the valence electrons relax, without spin, and the atoms and the other core electrons are held. That cost less the 1s level's depth is set against its mean over eight O, or two atoms of that metal, drawn at random from the perfect cell, and the difference is added to the initial-state shift. So a cell's drawn atoms of one element have the same mean shift in every method, and the methods' agreement on the metals is partly by construction. The crystals were relaxed in r²SCAN in VASP, and then run likewise. In, Ga and Zn count as bonded to O within 2.65, 2.35 and 2.5 Å, and to H within 2.45, 2.2 and 2.25, and H to O within 1.3. An initial-state shift can have the wrong sign beside a defect: in our first 450 or so defects, r²SCAN's hole added 0.4 to 1.0 eV at a hydroxyl, and took 0.3 to 1.0 eV from a metal with trapped electrons, 0.2 ± 0.1 from a hydride's metal and 0.1 ± 0.2 from an O beside a vacancy. Beside a charged defect that was alone, with no free carriers, the shifts would be roughly 0.2 eV higher for each positive charge and lower for each negative one, which can be 100% of them, and that isn't added. The few drawn atoms leave the zero of the shifts with a hole unsure by about 0.04 eV, or 8% of a shift of 0.5 eV. In five defects' cells, a cutoff of 600 eV or four k-points moved r²SCAN's shifts by at most 0.01 eV, or 2% of their mean size. Between gases, such shifts were within about 5% of those of PySCF with all electrons, though each metal had only two or three gases. No larger cell was tried, and no second code has repeated a film. Against hydroxyls' measured O 1s shifts in eight crystalline hydroxides and oxyhydroxides, r²SCAN's were 14% (0.16 eV) off on average, mostly too small, which passes our bar of 25%. LAK's and HSE06's were 12% off. In amorphous InGaZnO₄, ZnGa₂O₄ and ZnAl₂O₄, seven separations of O 1s from a metal's line, less the same in that metal's own oxide, were 92% (0.23 eV) off in r²SCAN, which misses that bar, though the sources themselves scatter by 0.1 to 0.3 eV. The shifts of metal–metal bonds in GaSe and InSe had the right sign and were 33% too small, but are too few for a test. No shift at a vacancy or a hydride was checked. The methods share their atoms, so they can agree on a difference that is only the sample's scatter."], "members": [{"member": "cooled at 3 K/ps", "note": "Over 16 values, with a standard error of about 0.05.", "r²SCAN": 0.28, "LAK": 0.28, "HSE06": 0.29}, {"member": "cooled at 10 K/ps", "note": "Over 16 values, with a standard error of about 0.05.", "r²SCAN": 0.29, "LAK": 0.31, "HSE06": 0.31}, {"member": "cooled at 270 K/ps", "note": "Over 16 values, with a standard error of about 0.04.", "r²SCAN": 0.23, "LAK": 0.24, "HSE06": 0.25}], "agreement": {"margin": 0.08, "all methods": {"on_each_member's_sign": {"agree": 3, "disagree": 0}, "on_each_pair's_order": {"agree": 0, "disagree": 0, "too_close_to_tell": 3}}, "LAK against r²SCAN": {"on_each_member's_sign": {"agree": 3, "disagree": 0}, "on_each_pair's_order": {"agree": 0, "disagree": 0, "too_close_to_tell": 3}, "mean_difference": 0.01, "mean_absolute_difference_as_percent_of_the_mean_size": 3.8, "mean_absolute_difference_in_changes_between_members_as_percent_of_their_mean_size": null}, "HSE06 against r²SCAN": {"on_each_member's_sign": {"agree": 3, "disagree": 0}, "on_each_pair's_order": {"agree": 0, "disagree": 0, "too_close_to_tell": 3}, "mean_difference": 0.0167, "mean_absolute_difference_as_percent_of_the_mean_size": 6.2, "mean_absolute_difference_in_changes_between_members_as_percent_of_their_mean_size": null}}}, {"quantity": "the standard deviation over a film of the O 1s shift of an atom drawn at random, with the hole, in eV", "methods_and_checks": ["Plane-wave PAW DFT in VASP 6.6.1, with the potentials In_d, Ga_d_GW, Zn, O and H, at 450 eV, in a periodic amorphous cell of about 72 metal atoms, made self-consistent at the one k-point (¼, ¼, ¼). Each run begins with a rough one in PBEsol, which in a charged cell gives a BRMIX warning, as it starts from neutral atoms. Every run is a single point at a structure that r²SCAN relaxed in our DFT code, in a cell that a learned potential had quenched. r²SCAN and LAK are meta-GGAs, and HSE06 is a screened hybrid. A shift is a core electron's binding energy, as XPS sees it, less its element's mean in the perfect cell. An initial-state shift has no hole, and is that of the depth of r²SCAN's 1s level, for the metals too. A shift with the hole comes from the cost in total energy of taking an electron from one atom's O 1s, In 3d, Ga 2p or Zn 2p shell and out of the cell, while the valence electrons relax, without spin, and the atoms and the other core electrons are held. That cost less the 1s level's depth is set against its mean over eight O, or two atoms of that metal, drawn at random from the perfect cell, and the difference is added to the initial-state shift. So a cell's drawn atoms of one element have the same mean shift in every method, and the methods' agreement on the metals is partly by construction. The crystals were relaxed in r²SCAN in VASP, and then run likewise. In, Ga and Zn count as bonded to O within 2.65, 2.35 and 2.5 Å, and to H within 2.45, 2.2 and 2.25, and H to O within 1.3. An initial-state shift can have the wrong sign beside a defect: in our first 450 or so defects, r²SCAN's hole added 0.4 to 1.0 eV at a hydroxyl, and took 0.3 to 1.0 eV from a metal with trapped electrons, 0.2 ± 0.1 from a hydride's metal and 0.1 ± 0.2 from an O beside a vacancy. Beside a charged defect that was alone, with no free carriers, the shifts would be roughly 0.2 eV higher for each positive charge and lower for each negative one, which can be 100% of them, and that isn't added. The few drawn atoms leave the zero of the shifts with a hole unsure by about 0.04 eV, or 8% of a shift of 0.5 eV. In five defects' cells, a cutoff of 600 eV or four k-points moved r²SCAN's shifts by at most 0.01 eV, or 2% of their mean size. Between gases, such shifts were within about 5% of those of PySCF with all electrons, though each metal had only two or three gases. No larger cell was tried, and no second code has repeated a film. Against hydroxyls' measured O 1s shifts in eight crystalline hydroxides and oxyhydroxides, r²SCAN's were 14% (0.16 eV) off on average, mostly too small, which passes our bar of 25%. LAK's and HSE06's were 12% off. In amorphous InGaZnO₄, ZnGa₂O₄ and ZnAl₂O₄, seven separations of O 1s from a metal's line, less the same in that metal's own oxide, were 92% (0.23 eV) off in r²SCAN, which misses that bar, though the sources themselves scatter by 0.1 to 0.3 eV. The shifts of metal–metal bonds in GaSe and InSe had the right sign and were 33% too small, but are too few for a test. No shift at a vacancy or a hydride was checked. The methods share their atoms, so they can agree on a difference that is only the sample's scatter."], "members": [{"member": "cooled at 3 K/ps", "note": "Over 64 values, with a standard error of about 0.04.", "r²SCAN": 0.42, "LAK": 0.43, "HSE06": 0.43}, {"member": "cooled at 10 K/ps", "note": "Over 64 values, with a standard error of about 0.04.", "r²SCAN": 0.45, "LAK": 0.46, "HSE06": 0.47}, {"member": "cooled at 270 K/ps", "note": "Over 64 values, with a standard error of about 0.04.", "r²SCAN": 0.45, "LAK": 0.45, "HSE06": 0.46}], "agreement": {"margin": 0.06, "all methods": {"on_each_member's_sign": {"agree": 3, "disagree": 0}, "on_each_pair's_order": {"agree": 0, "disagree": 0, "too_close_to_tell": 3}}, "LAK against r²SCAN": {"on_each_member's_sign": {"agree": 3, "disagree": 0}, "on_each_pair's_order": {"agree": 0, "disagree": 0, "too_close_to_tell": 3}, "mean_difference": 0.00667, "mean_absolute_difference_as_percent_of_the_mean_size": 1.5, "mean_absolute_difference_in_changes_between_members_as_percent_of_their_mean_size": null}, "HSE06 against r²SCAN": {"on_each_member's_sign": {"agree": 3, "disagree": 0}, "on_each_pair's_order": {"agree": 0, "disagree": 0, "too_close_to_tell": 3}, "mean_difference": 0.0133, "mean_absolute_difference_as_percent_of_the_mean_size": 3.0, "mean_absolute_difference_in_changes_between_members_as_percent_of_their_mean_size": null}}}, {"quantity": "the standard deviation over a film of the Zn 2p shift of an atom drawn at random, with the hole, in eV", "methods_and_checks": ["Plane-wave PAW DFT in VASP 6.6.1, with the potentials In_d, Ga_d_GW, Zn, O and H, at 450 eV, in a periodic amorphous cell of about 72 metal atoms, made self-consistent at the one k-point (¼, ¼, ¼). Each run begins with a rough one in PBEsol, which in a charged cell gives a BRMIX warning, as it starts from neutral atoms. Every run is a single point at a structure that r²SCAN relaxed in our DFT code, in a cell that a learned potential had quenched. r²SCAN and LAK are meta-GGAs, and HSE06 is a screened hybrid. A shift is a core electron's binding energy, as XPS sees it, less its element's mean in the perfect cell. An initial-state shift has no hole, and is that of the depth of r²SCAN's 1s level, for the metals too. A shift with the hole comes from the cost in total energy of taking an electron from one atom's O 1s, In 3d, Ga 2p or Zn 2p shell and out of the cell, while the valence electrons relax, without spin, and the atoms and the other core electrons are held. That cost less the 1s level's depth is set against its mean over eight O, or two atoms of that metal, drawn at random from the perfect cell, and the difference is added to the initial-state shift. So a cell's drawn atoms of one element have the same mean shift in every method, and the methods' agreement on the metals is partly by construction. The crystals were relaxed in r²SCAN in VASP, and then run likewise. In, Ga and Zn count as bonded to O within 2.65, 2.35 and 2.5 Å, and to H within 2.45, 2.2 and 2.25, and H to O within 1.3. An initial-state shift can have the wrong sign beside a defect: in our first 450 or so defects, r²SCAN's hole added 0.4 to 1.0 eV at a hydroxyl, and took 0.3 to 1.0 eV from a metal with trapped electrons, 0.2 ± 0.1 from a hydride's metal and 0.1 ± 0.2 from an O beside a vacancy. Beside a charged defect that was alone, with no free carriers, the shifts would be roughly 0.2 eV higher for each positive charge and lower for each negative one, which can be 100% of them, and that isn't added. The few drawn atoms leave the zero of the shifts with a hole unsure by about 0.04 eV, or 8% of a shift of 0.5 eV. In five defects' cells, a cutoff of 600 eV or four k-points moved r²SCAN's shifts by at most 0.01 eV, or 2% of their mean size. Between gases, such shifts were within about 5% of those of PySCF with all electrons, though each metal had only two or three gases. No larger cell was tried, and no second code has repeated a film. Against hydroxyls' measured O 1s shifts in eight crystalline hydroxides and oxyhydroxides, r²SCAN's were 14% (0.16 eV) off on average, mostly too small, which passes our bar of 25%. LAK's and HSE06's were 12% off. In amorphous InGaZnO₄, ZnGa₂O₄ and ZnAl₂O₄, seven separations of O 1s from a metal's line, less the same in that metal's own oxide, were 92% (0.23 eV) off in r²SCAN, which misses that bar, though the sources themselves scatter by 0.1 to 0.3 eV. The shifts of metal–metal bonds in GaSe and InSe had the right sign and were 33% too small, but are too few for a test. No shift at a vacancy or a hydride was checked. The methods share their atoms, so they can agree on a difference that is only the sample's scatter."], "members": [{"member": "cooled at 3 K/ps", "note": "Over 16 values, with a standard error of about 0.05.", "r²SCAN": 0.3, "LAK": 0.3, "HSE06": 0.31}, {"member": "cooled at 10 K/ps", "note": "Over 16 values, with a standard error of about 0.06.", "r²SCAN": 0.32, "LAK": 0.34, "HSE06": 0.33}, {"member": "cooled at 270 K/ps", "note": "Over 16 values, with a standard error of about 0.05.", "r²SCAN": 0.29, "LAK": 0.29, "HSE06": 0.29}], "agreement": {"margin": 0.08, "all methods": {"on_each_member's_sign": {"agree": 3, "disagree": 0}, "on_each_pair's_order": {"agree": 0, "disagree": 0, "too_close_to_tell": 3}}, "LAK against r²SCAN": {"on_each_member's_sign": {"agree": 3, "disagree": 0}, "on_each_pair's_order": {"agree": 0, "disagree": 0, "too_close_to_tell": 3}, "mean_difference": 0.00667, "mean_absolute_difference_as_percent_of_the_mean_size": 2.2, "mean_absolute_difference_in_changes_between_members_as_percent_of_their_mean_size": null}, "HSE06 against r²SCAN": {"on_each_member's_sign": {"agree": 3, "disagree": 0}, "on_each_pair's_order": {"agree": 0, "disagree": 0, "too_close_to_tell": 3}, "mean_difference": 0.00667, "mean_absolute_difference_as_percent_of_the_mean_size": 2.2, "mean_absolute_difference_in_changes_between_members_as_percent_of_their_mean_size": null}}}, {"quantity": "the mean over a film of the binding energy of O 1s less Ga 2p's, less the same in crystalline β-Ga₂O₃, in eV", "methods_and_checks": ["Plane-wave PAW DFT in VASP 6.6.1, with the potentials In_d, Ga_d_GW, Zn, O and H, at 450 eV, in a periodic amorphous cell of about 72 metal atoms, made self-consistent at the one k-point (¼, ¼, ¼). Each run begins with a rough one in PBEsol, which in a charged cell gives a BRMIX warning, as it starts from neutral atoms. Every run is a single point at a structure that r²SCAN relaxed in our DFT code, in a cell that a learned potential had quenched. r²SCAN and LAK are meta-GGAs, and HSE06 is a screened hybrid. A shift is a core electron's binding energy, as XPS sees it, less its element's mean in the perfect cell. An initial-state shift has no hole, and is that of the depth of r²SCAN's 1s level, for the metals too. A shift with the hole comes from the cost in total energy of taking an electron from one atom's O 1s, In 3d, Ga 2p or Zn 2p shell and out of the cell, while the valence electrons relax, without spin, and the atoms and the other core electrons are held. That cost less the 1s level's depth is set against its mean over eight O, or two atoms of that metal, drawn at random from the perfect cell, and the difference is added to the initial-state shift. So a cell's drawn atoms of one element have the same mean shift in every method, and the methods' agreement on the metals is partly by construction. The crystals were relaxed in r²SCAN in VASP, and then run likewise. In, Ga and Zn count as bonded to O within 2.65, 2.35 and 2.5 Å, and to H within 2.45, 2.2 and 2.25, and H to O within 1.3. An initial-state shift can have the wrong sign beside a defect: in our first 450 or so defects, r²SCAN's hole added 0.4 to 1.0 eV at a hydroxyl, and took 0.3 to 1.0 eV from a metal with trapped electrons, 0.2 ± 0.1 from a hydride's metal and 0.1 ± 0.2 from an O beside a vacancy. Beside a charged defect that was alone, with no free carriers, the shifts would be roughly 0.2 eV higher for each positive charge and lower for each negative one, which can be 100% of them, and that isn't added. The few drawn atoms leave the zero of the shifts with a hole unsure by about 0.04 eV, or 8% of a shift of 0.5 eV. In five defects' cells, a cutoff of 600 eV or four k-points moved r²SCAN's shifts by at most 0.01 eV, or 2% of their mean size. Between gases, such shifts were within about 5% of those of PySCF with all electrons, though each metal had only two or three gases. No larger cell was tried, and no second code has repeated a film. Against hydroxyls' measured O 1s shifts in eight crystalline hydroxides and oxyhydroxides, r²SCAN's were 14% (0.16 eV) off on average, mostly too small, which passes our bar of 25%. LAK's and HSE06's were 12% off. In amorphous InGaZnO₄, ZnGa₂O₄ and ZnAl₂O₄, seven separations of O 1s from a metal's line, less the same in that metal's own oxide, were 92% (0.23 eV) off in r²SCAN, which misses that bar, though the sources themselves scatter by 0.1 to 0.3 eV. The shifts of metal–metal bonds in GaSe and InSe had the right sign and were 33% too small, but are too few for a test. No shift at a vacancy or a hydride was checked. The methods share their atoms, so they can agree on a difference that is only the sample's scatter."], "members": [{"member": "cooled at 3 K/ps", "note": "Over 8 values, with a standard error of about 0.02.", "r²SCAN": -0.25, "LAK": -0.23, "HSE06": -0.25}, {"member": "cooled at 10 K/ps", "note": "Over 8 values, with a standard error of about 0.03.", "r²SCAN": -0.25, "LAK": -0.24, "HSE06": -0.25}, {"member": "cooled at 270 K/ps", "note": "Over 8 values, with a standard error of about 0.03.", "r²SCAN": -0.36, "LAK": -0.34, "HSE06": -0.37}], "agreement": {"margin": 0.04, "all methods": {"on_each_member's_sign": {"agree": 3, "disagree": 0}, "on_each_pair's_order": {"agree": 2, "disagree": 0, "too_close_to_tell": 1}}, "LAK against r²SCAN": {"on_each_member's_sign": {"agree": 3, "disagree": 0}, "on_each_pair's_order": {"agree": 2, "disagree": 0, "too_close_to_tell": 1}, "mean_difference": 0.0167, "mean_absolute_difference_as_percent_of_the_mean_size": 5.8, "mean_absolute_difference_in_changes_between_members_as_percent_of_their_mean_size": 9.1}, "HSE06 against r²SCAN": {"on_each_member's_sign": {"agree": 3, "disagree": 0}, "on_each_pair's_order": {"agree": 2, "disagree": 0, "too_close_to_tell": 1}, "mean_difference": -0.00333, "mean_absolute_difference_as_percent_of_the_mean_size": 1.2, "mean_absolute_difference_in_changes_between_members_as_percent_of_their_mean_size": 9.1}}}, {"quantity": "the mean over a film of the binding energy of O 1s less In 3d's, less the same in crystalline In₂O₃, in eV", "methods_and_checks": ["Plane-wave PAW DFT in VASP 6.6.1, with the potentials In_d, Ga_d_GW, Zn, O and H, at 450 eV, in a periodic amorphous cell of about 72 metal atoms, made self-consistent at the one k-point (¼, ¼, ¼). Each run begins with a rough one in PBEsol, which in a charged cell gives a BRMIX warning, as it starts from neutral atoms. Every run is a single point at a structure that r²SCAN relaxed in our DFT code, in a cell that a learned potential had quenched. r²SCAN and LAK are meta-GGAs, and HSE06 is a screened hybrid. A shift is a core electron's binding energy, as XPS sees it, less its element's mean in the perfect cell. An initial-state shift has no hole, and is that of the depth of r²SCAN's 1s level, for the metals too. A shift with the hole comes from the cost in total energy of taking an electron from one atom's O 1s, In 3d, Ga 2p or Zn 2p shell and out of the cell, while the valence electrons relax, without spin, and the atoms and the other core electrons are held. That cost less the 1s level's depth is set against its mean over eight O, or two atoms of that metal, drawn at random from the perfect cell, and the difference is added to the initial-state shift. So a cell's drawn atoms of one element have the same mean shift in every method, and the methods' agreement on the metals is partly by construction. The crystals were relaxed in r²SCAN in VASP, and then run likewise. In, Ga and Zn count as bonded to O within 2.65, 2.35 and 2.5 Å, and to H within 2.45, 2.2 and 2.25, and H to O within 1.3. An initial-state shift can have the wrong sign beside a defect: in our first 450 or so defects, r²SCAN's hole added 0.4 to 1.0 eV at a hydroxyl, and took 0.3 to 1.0 eV from a metal with trapped electrons, 0.2 ± 0.1 from a hydride's metal and 0.1 ± 0.2 from an O beside a vacancy. Beside a charged defect that was alone, with no free carriers, the shifts would be roughly 0.2 eV higher for each positive charge and lower for each negative one, which can be 100% of them, and that isn't added. The few drawn atoms leave the zero of the shifts with a hole unsure by about 0.04 eV, or 8% of a shift of 0.5 eV. In five defects' cells, a cutoff of 600 eV or four k-points moved r²SCAN's shifts by at most 0.01 eV, or 2% of their mean size. Between gases, such shifts were within about 5% of those of PySCF with all electrons, though each metal had only two or three gases. No larger cell was tried, and no second code has repeated a film. Against hydroxyls' measured O 1s shifts in eight crystalline hydroxides and oxyhydroxides, r²SCAN's were 14% (0.16 eV) off on average, mostly too small, which passes our bar of 25%. LAK's and HSE06's were 12% off. In amorphous InGaZnO₄, ZnGa₂O₄ and ZnAl₂O₄, seven separations of O 1s from a metal's line, less the same in that metal's own oxide, were 92% (0.23 eV) off in r²SCAN, which misses that bar, though the sources themselves scatter by 0.1 to 0.3 eV. The shifts of metal–metal bonds in GaSe and InSe had the right sign and were 33% too small, but are too few for a test. No shift at a vacancy or a hydride was checked. The methods share their atoms, so they can agree on a difference that is only the sample's scatter."], "members": [{"member": "cooled at 3 K/ps", "note": "Over 8 values, with a standard error of about 0.02.", "r²SCAN": 0.14, "LAK": 0.14, "HSE06": 0.11}, {"member": "cooled at 10 K/ps", "note": "Over 8 values, with a standard error of about 0.03.", "r²SCAN": 0.14, "LAK": 0.14, "HSE06": 0.11}, {"member": "cooled at 270 K/ps", "note": "Over 8 values, with a standard error of about 0.03.", "r²SCAN": 0.11, "LAK": 0.1, "HSE06": 0.07}], "agreement": {"margin": 0.04, "all methods": {"on_each_member's_sign": {"agree": 3, "disagree": 0}, "on_each_pair's_order": {"agree": 0, "disagree": 0, "too_close_to_tell": 3}}, "LAK against r²SCAN": {"on_each_member's_sign": {"agree": 3, "disagree": 0}, "on_each_pair's_order": {"agree": 0, "disagree": 0, "too_close_to_tell": 3}, "mean_difference": -0.00333, "mean_absolute_difference_as_percent_of_the_mean_size": 2.6, "mean_absolute_difference_in_changes_between_members_as_percent_of_their_mean_size": null}, "HSE06 against r²SCAN": {"on_each_member's_sign": {"agree": 3, "disagree": 0}, "on_each_pair's_order": {"agree": 0, "disagree": 0, "too_close_to_tell": 3}, "mean_difference": -0.0333, "mean_absolute_difference_as_percent_of_the_mean_size": 25.6, "mean_absolute_difference_in_changes_between_members_as_percent_of_their_mean_size": null}}}, {"quantity": "the mean over a film of the binding energy of O 1s less Zn 2p's, less the same in crystalline ZnO, in eV", "methods_and_checks": ["Plane-wave PAW DFT in VASP 6.6.1, with the potentials In_d, Ga_d_GW, Zn, O and H, at 450 eV, in a periodic amorphous cell of about 72 metal atoms, made self-consistent at the one k-point (¼, ¼, ¼). Each run begins with a rough one in PBEsol, which in a charged cell gives a BRMIX warning, as it starts from neutral atoms. Every run is a single point at a structure that r²SCAN relaxed in our DFT code, in a cell that a learned potential had quenched. r²SCAN and LAK are meta-GGAs, and HSE06 is a screened hybrid. A shift is a core electron's binding energy, as XPS sees it, less its element's mean in the perfect cell. An initial-state shift has no hole, and is that of the depth of r²SCAN's 1s level, for the metals too. A shift with the hole comes from the cost in total energy of taking an electron from one atom's O 1s, In 3d, Ga 2p or Zn 2p shell and out of the cell, while the valence electrons relax, without spin, and the atoms and the other core electrons are held. That cost less the 1s level's depth is set against its mean over eight O, or two atoms of that metal, drawn at random from the perfect cell, and the difference is added to the initial-state shift. So a cell's drawn atoms of one element have the same mean shift in every method, and the methods' agreement on the metals is partly by construction. The crystals were relaxed in r²SCAN in VASP, and then run likewise. In, Ga and Zn count as bonded to O within 2.65, 2.35 and 2.5 Å, and to H within 2.45, 2.2 and 2.25, and H to O within 1.3. An initial-state shift can have the wrong sign beside a defect: in our first 450 or so defects, r²SCAN's hole added 0.4 to 1.0 eV at a hydroxyl, and took 0.3 to 1.0 eV from a metal with trapped electrons, 0.2 ± 0.1 from a hydride's metal and 0.1 ± 0.2 from an O beside a vacancy. Beside a charged defect that was alone, with no free carriers, the shifts would be roughly 0.2 eV higher for each positive charge and lower for each negative one, which can be 100% of them, and that isn't added. The few drawn atoms leave the zero of the shifts with a hole unsure by about 0.04 eV, or 8% of a shift of 0.5 eV. In five defects' cells, a cutoff of 600 eV or four k-points moved r²SCAN's shifts by at most 0.01 eV, or 2% of their mean size. Between gases, such shifts were within about 5% of those of PySCF with all electrons, though each metal had only two or three gases. No larger cell was tried, and no second code has repeated a film. Against hydroxyls' measured O 1s shifts in eight crystalline hydroxides and oxyhydroxides, r²SCAN's were 14% (0.16 eV) off on average, mostly too small, which passes our bar of 25%. LAK's and HSE06's were 12% off. In amorphous InGaZnO₄, ZnGa₂O₄ and ZnAl₂O₄, seven separations of O 1s from a metal's line, less the same in that metal's own oxide, were 92% (0.23 eV) off in r²SCAN, which misses that bar, though the sources themselves scatter by 0.1 to 0.3 eV. The shifts of metal–metal bonds in GaSe and InSe had the right sign and were 33% too small, but are too few for a test. No shift at a vacancy or a hydride was checked. The methods share their atoms, so they can agree on a difference that is only the sample's scatter."], "members": [{"member": "cooled at 3 K/ps", "note": "Over 8 values, with a standard error of about 0.03.", "r²SCAN": -0.33, "LAK": -0.32, "HSE06": -0.29}, {"member": "cooled at 10 K/ps", "note": "Over 8 values, with a standard error of about 0.04.", "r²SCAN": -0.35, "LAK": -0.33, "HSE06": -0.31}, {"member": "cooled at 270 K/ps", "note": "Over 8 values, with a standard error of about 0.04.", "r²SCAN": -0.39, "LAK": -0.35, "HSE06": -0.35}], "agreement": {"margin": 0.05, "all methods": {"on_each_member's_sign": {"agree": 3, "disagree": 0}, "on_each_pair's_order": {"agree": 0, "disagree": 0, "too_close_to_tell": 3}}, "LAK against r²SCAN": {"on_each_member's_sign": {"agree": 3, "disagree": 0}, "on_each_pair's_order": {"agree": 0, "disagree": 0, "too_close_to_tell": 3}, "mean_difference": 0.0233, "mean_absolute_difference_as_percent_of_the_mean_size": 6.5, "mean_absolute_difference_in_changes_between_members_as_percent_of_their_mean_size": null}, "HSE06 against r²SCAN": {"on_each_member's_sign": {"agree": 3, "disagree": 0}, "on_each_pair's_order": {"agree": 1, "disagree": 0, "too_close_to_tell": 2}, "mean_difference": 0.04, "mean_absolute_difference_as_percent_of_the_mean_size": 11.2, "mean_absolute_difference_in_changes_between_members_as_percent_of_their_mean_size": null}}}]}